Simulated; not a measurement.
{"formula": "C4H16Br3CeO4", "space_group": "P-1", "property": "relaxed structure and formation energy", "method": {"name": "r²SCAN+rVV10", "program": "dft", "known_error": "On molecular and organic crystals with hydrogen in our tests, none with a Hubbard U, it put 14 formation energies 0.1 eV per atom below their measured enthalpies, and made volumes 5% too small, on average. Its competing phases and elements may have used any of our builds. Put on one zero, their energies agreed within 0.13 meV per atom in nine of ten, but about one magnetic run in fifty ended in another state."}, "notes": ["The hull is built from a list of measured and predicted phases of these elements, in the same method. Most of those were relaxed by a learned potential and then loosely by DFT, which in a few left the potential's cell as it was.", "The formation energy leaves out zero-point energy, which matters with so much hydrogen.", "The cohesive energy is relative to free atoms, and not to free molecules.", "An organic compound can lie far above the hull and still keep, since its bonds change only over high barriers.", "The groups are judged by their atoms' distances, and leave out bonds to metals.", "A label such as H1 counts that element's sites, in the structure's order.", "Our list of phases has no other structure of this formula, so none was compared.", "r²SCAN leaves the 4f electron of trivalent Ce at the Fermi level, which can make an insulator a metal. A partly filled 4f shell has several states in r²SCAN, and a calculation can end in one that is up to 0.1 eV per atom above the lowest.", "r²SCAN+rVV10 can choose the wrong magnetic order, or give one to a crystal that really has none.", "The moment on Ce is the spin alone, without the orbital moment, which opposes the spin and is usually larger."], "caution": "Some of these results are doubtful; see the notes after them.", "structure": {"cell": {"a": 8.306, "b": 8.719, "c": 10.424, "alpha": 112.4, "beta": 91.58, "gamma": 106.38}, "sites": [["Ce", "2i", 0.1647, 0.2759, 0.1803], ["H", "2i", 0.0083, 0.4118, 0.8763], ["H", "2i", 0.0191, -0.0249, 0.3576], ["H", "2i", 0.0141, 0.8303, 0.5221], ["H", "2i", 0.0817, 0.5391, 0.6646], ["H", "2i", 0.1292, 0.3468, 0.7394], ["H", "2i", 0.1587, 0.9811, 0.8072], ["H", "2i", 0.2164, 0.5509, 0.8863], ["H", "2i", 0.1912, 0.023, 0.6139], ["H", "2i", 0.2416, 0.733, 0.3689], ["H", "2i", 0.3466, 0.8388, 0.2633], ["H", "2i", 0.4017, 0.8811, 0.7153], ["H", "2i", 0.3545, 0.7687, 0.8279], ["H", "2i", 0.4068, 0.5878, 0.1386], ["H", "2i", 0.4695, 0.0369, 0.1188], ["H", "2i", 0.4942, 0.3469, 0.358], ["H", "2i", 0.4661, 0.7891, 0.3798], ["C", "2i", 0.0656, 0.9449, 0.6202], ["C", "2i", 0.1, 0.458, 0.816], ["C", "2i", 0.3468, 0.7462, 0.31], ["C", "2i", 0.456, 0.8457, 0.7923], ["O", "2i", 0.024, 0.5388, 0.7453], ["O", "2i", 0.0783, 0.8834, 0.7282], ["O", "2i", 0.3227, 0.5761, 0.2008], ["O", "2i", 0.4315, 0.2511, 0.2699], ["Br", "2i", 0.1268, 0.8829, 0.0548], ["Br", "2i", 0.2488, 0.4695, 0.4955], ["Br", "2i", 0.3588, 0.2502, 0.9382]], "relaxed_in": "r²SCAN+rVV10", "before_relaxation": {"source": "a measured one from the Crystallography Open Database", "space_group": "P-1", "cell": {"a": 8.417, "b": 8.883, "c": 10.554, "alpha": 112.74, "beta": 90.84, "gamma": 107.4}, "sites": [["Ce", "2i", 0.1647, 0.2737, 0.1819], ["H", "2i", 0.0031, 0.3989, 0.8568], ["H", "2i", 0.0043, 0.0108, 0.3832], ["H", "2i", 0.0634, 0.8347, 0.5297], ["H", "2i", 0.064, 0.531, 0.678], ["H", "2i", 0.1313, 0.3724, 0.7461], ["H", "2i", 0.137, 0.968, 0.793], ["H", "2i", 0.1819, 0.5456, 0.8859], ["H", "2i", 0.1937, 0.0206, 0.6276], ["H", "2i", 0.2812, 0.7379, 0.3764], ["H", "2i", 0.3529, 0.8179, 0.2683], ["H", "2i", 0.3779, 0.8313, 0.7296], ["H", "2i", 0.3912, 0.7808, 0.8584], ["H", "2i", 0.397, 0.583, 0.155], ["H", "2i", 0.4778, 0.0454, 0.1399], ["H", "2i", 0.478, 0.329, 0.342], ["H", "2i", 0.4779, 0.7878, 0.3647], ["C", "2i", 0.0826, 0.9366, 0.6173], ["C", "2i", 0.0889, 0.4572, 0.814], ["C", "2i", 0.3643, 0.7423, 0.3127], ["C", "2i", 0.4555, 0.8343, 0.8013], ["O", "2i", 0.0155, 0.5381, 0.7448], ["O", "2i", 0.0754, 0.8862, 0.7298], ["O", "2i", 0.3364, 0.571, 0.208], ["O", "2i", 0.4344, 0.2588, 0.2632], ["Br", "2i", 0.1289, 0.8883, 0.0504], ["Br", "2i", 0.245, 0.4591, 0.4932], ["Br", "2i", 0.3475, 0.2559, 0.9375]]}}, "values": {"formation_energy_eV_per_atom": -0.761, "energy_above_hull_meV_per_atom": 118, "cohesive_energy_eV_per_atom": 3.92, "band_gap_eV": 1.03, "gap_is_direct": true, "least_direct_gap_eV": 1.03, "density_g_per_cm3": 2.55, "volume_Å3_per_atom": 11.82, "magnetic_order": "ferromagnetic", "kind_of_order_is_decided_in_this_method": false, "net_moment_μB_per_formula_unit": 1.0, "covalent_groups_of_non_metals_per_formula_unit": {"CH4O": 4}, "dimensions_of_bonding": 0, "is_polar": false, "nearest_neighbours_Å": {"H–O": 0.98, "H–C": 1.08, "H–Br": 2.28, "Ce–O": 2.48}, "neighbours": {"Ce": "4 O at 2.48 to 2.54 Å and 4 Br (2 at 3.00, 1 at 3.02 and 1 at 3.08 Å)", "H1, H2, H3, H5, H7, H8, H9, H10, H11, H12, H14 and H16": "1 C at 1.08 to 1.09 Å", "H4, H6, H13 and H15": "1 O at 0.98 Å, facing 1 Br at 2.28 to 2.41 Å (O–H···Br 150 to 161°)", "C1, C2, C3 and C4": "3 H at 1.08 to 1.09 Å and 1 O at 1.43 to 1.44 Å", "O1, O2, O3 and O4": "1 H at 0.98 Å, 1 C at 1.43 to 1.44 Å and 1 Ce at 2.48 to 2.54 Å", "Br1": "1 H at 2.72 Å (bonded to another atom) and 2 Ce at 3.00 and 3.08 Å (Ce–Br–Ce 104°)", "Br2": "2 H at 2.28 and 2.34 Å (bonded to other atoms) and 1 Ce at 3.02 Å", "Br3": "1 H at 2.32 Å (bonded to another atom) and 1 Ce at 3.00 Å"}, "lowest_mixture_of_other_formulas": [{"formula": "CeBr3·7H2O", "space_group": "P-1", "share_of_atoms": 0.51, "formation_energy_eV_per_atom": -1.28, "structure_is_by_analogy": true}, {"formula": "CH4", "space_group": "I-43m", "share_of_atoms": 0.357, "formation_energy_eV_per_atom": -0.258, "structure_is_from": "the Materials Project"}, {"formula": "C", "share_of_atoms": 0.071}, {"formula": "CeBr3", "space_group": "P6_3/m", "share_of_atoms": 0.061, "formation_energy_eV_per_atom": -2.185, "structure_is_from": "the Materials Project"}], "energy_above_that_mixture_meV_per_atom": 118}, "measured": ["The calculation began from the structure of COD 4501260 (Vaughn et al., Crystal Growth & Design, 2011, doi:10.1021/cg200985m)."], "notes_on_the_results": {"notes": ["DFT reaches this structure both by itself and after a learned potential has taken the relaxation's first steps. No distortion of lower symmetry was looked for, except any that an order of spins or orbitals brings, so the crystal may be unstable against one.", "The lowest orders that were compared lie within 1 meV per magnetic atom of each other, so in this method the crystal would order only below about 10 K, if at all, unless other pairs of spins couple more strongly.", "Through its 4 O and 4 Br, Ce shares an edge with 1 Ce. That count leaves out C.", "The strongest bonds, judged by their lengths, form separate Ce₂H₃₂C₈O₈Br₆ groups, and the shortest contact between those is H–H at 2.23 Å. Between atoms other than H it is O–Br at 3.21 Å.", "The formation energy is relative to fcc Ce, H₂ molecules, graphite, O₂ molecules and solid Br₂.", "The magnetic order is undecided, since the lowest states are too close to rank with confidence.", "The band gap is direct, at the zone-boundary point k = (0, 0.5, −0.5). Both edges of the gap belong to the majority spin. The valence bands are as high at the zone-boundary point k = (0, 0, 0.5), to within 0.01 eV. The conduction bands are as low at Γ, to within 0.01 eV. Here k is in the reciprocal axes of the conventional cell.", "Beside the open 4f shell of trivalent Ce, the gap in r²SCAN+rVV10 usually opens at the 4f levels, and one of this size was typically a third of HSE06's in our tests."]}, "run_times": {"relaxation_and_ground_state": ["The learned potential PET-MAD, first guess at the structure, which DFT may not use (56 atoms): 38 s on 4 vCPUs (AMD EPYC).", "r²SCAN+rVV10 single point, 25 runs: from 9 s (56 atoms, 12 k-points, light settings) to 59 s (112 atoms, 6 k-points, spin-polarised, light settings) on 16 vCPUs, summing to 12 min.", "r²SCAN+rVV10 relaxation, 4 runs (56 atoms, spin-polarised): from 64 s (18 k-points, 11 steps) to 3.5 min (72 k-points, 2 steps) on 16 vCPUs, summing to 7.7 min.", "r²SCAN+rVV10 single point with band energies, 2 runs (56 atoms, 72 k-points, spin-polarised): 2.1 min (bands at 46 k-points) and 4.1 min (bands at 71 k-points) on 16 vCPUs (Intel Xeon).", "Together these used 7.0 vCPU-hours."]}}